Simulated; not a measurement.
{"formula": "CrSi", "space_group": "P2_13", "property": "relaxed structure and ground state", "method": {"name": "SCAN", "program": "VASP 6.6.1", "in_general": "The crystal is relaxed with density functional theory in VASP, a plane-wave PAW code, using SCAN, a meta-GGA functional, with spin. DFT starts from a learned potential's guess (PET-MAD or PET-OMat) where that lies near the starting structure, and from the starting structure too where the guess goes far. A few collinear magnetic orders are tried wherever a moment survives, and the relaxation keeps the starting symmetry unless such an order lowers it. All this is at 0 K, for perfectly ordered crystals, without zero-point energy, spin–orbit coupling, a Hubbard U or long-range dispersion forces. VASP gives the energies, forces and stresses, and our own optimiser moves the atoms and the cell, with the stress corrected for the finite cutoff."}, "caution": "Some of these results are doubtful; see the notes after them.", "values": {"volume_Å3_per_atom": 12.24, "density_g_per_cm3": 5.43, "formation_energy_eV_per_atom": -0.165, "band_gap_eV": 0.0, "magnetic_order": "antiferromagnetic", "net_spin_moment_μB_per_formula_unit": 0.0, "largest_atomic_spin_moment_μB": 1.9}, "structure": {"cell": {"a": 4.609}, "sites": [["Cr", "4a", 0.1113, 0.1113, 0.1113], ["Si", "4a", 0.4043, 0.4043, 0.4043]], "relaxed_in": "SCAN", "starting_structure": "a measured one from the Crystallography Open Database", "before_relaxation": {"space_group": "P2_13", "cell": {"a": 4.62}, "sites": [["Cr", "4a", 0.114, 0.114, 0.114], ["Si", "4a", 0.404, 0.404, 0.404]]}}, "measured": ["Measured at an unlisted temperature: a = 4.620 Å (Arkiv foer Kemi, Mineralogi och Geologi, A 11, 1, 1934; COD 1010034). Cells that old were often given in kX units, and so may be 0.2% too short. The relaxed volume is 0.7% smaller. In the measured cell, the relaxed fractional coordinates put every atom within 0.03 Å of its measured place."], "notes_on_the_results": {"notes": ["Relaxed CrSi: space group P2_13, 8 atoms in the primitive cell, 12.24 Å³ per atom, 5.43 g/cm³", "Neighbours: Cr has 7 Si (1 at 2.34, 3 at 2.43 and 3 at 2.56 Å) and 6 Cr at 2.83 Å. Si has 7 Cr (1 at 2.34, 3 at 2.43 and 3 at 2.56 Å). The shortest Si–Si distance is 2.85 Å.", "Formation energy: −0.165 eV per atom, from antiferromagnetic bcc Cr (space group Im-3m) and Si (space group Fd-3m).", "Magnetism: antiferromagnetic, with no net moment. Spins are opposed in 1/3 of the Cr–Cr pairs at 2.83 Å. The moments within atomic spheres, whose radii are about 0.4 of each atom's shortest bond and so grow with it, are Cr ±1.90 and ±1.22; Si ±0.06 and ±0.04 μB.", "This is the lowest state found from 16 collinear starts. On the structure relaxed from parallel spins, rougher runs with fewer k-points give the states these energies in meV per Cr, by the share of Cr–Cr pairs that are opposed: this order (1/3 at 2.82 Å, 1/3 at 4.44 Å and 1/3 at 4.60 Å), −14.2; half at 2.82 Å, half at 4.44 Å and none at 4.60 Å, −6.9; half at 2.82 Å, half at 4.44 Å and all at 4.60 Å, −5.8; 1/3 at 2.82 Å, 2/3 at 4.44 Å and 2/3 at 4.60 Å, −2.5; parallel, 0. With each relaxed and with the full k-points, this state lies 29 meV per Cr below parallel spins. The list leaves out further states, from +0.2 up.", "By our own fit to the orders' energies, the couplings compete. So a non-collinear order, which this search leaves out, may be lower.", "This order strains the crystal by up to 1.3% and shifts atoms by up to 0.05 Å, which is averaged out in the structure above.", "Band gap (SCAN): none, so it is a metal. The density of states at the Fermi level, averaged over about 0.1 eV, is 0.43 per eV per atom."], "on_the_method": {"caveats": ["By our own fit to the orders' energies, the couplings compete. So a non-collinear order, which this search leaves out, may be lower."]}}, "run_times": {"this_calculation": ["VASP, SCAN single point, 12 runs (8 atoms): from 1.8 min (54 k-points, spin-polarised, light settings) to 8.9 min (250 k-points, spin-polarised, light settings) on 4 vCPUs (AMD EPYC), summing to 67 min.", "VASP, SCAN single point, 15 runs (spin-polarised): from 4.5 min (8 atoms, 432 k-points) to 50 min (16 atoms, 128 k-points, light settings) on 16 vCPUs, summing to 3.3 h.", "The learned potential PET-OMat, finite-difference Hessian to precondition DFT's relaxation, 11 runs: from 12 s (8 atoms) to 17 s (16 atoms) on 4 vCPUs (AMD EPYC), summing to 2.7 min.", "VASP, SCAN relaxation, 11 runs (spin-polarised): from 5.8 min (8 atoms, 250 k-points, 3 steps) to 47 min (16 atoms, 5×5×5 k-mesh, 7 steps) on 16 vCPUs, summing to 3.6 h.", "VASP, SCAN single point with band energies (16 atoms, 216 k-points, bands at 154 k-points, spin-polarised): 17 min on 32 vCPUs (Intel Xeon).", "Together these used 125 vCPU-hours."]}}